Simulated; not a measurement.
{"series": "Loss of X from Ga(OiPr)2X as a radical, in the gas", "what_changes": "the ligand X", "about": "These values are gathered from the members' own records, and the series may have further members that aren't given here. A pair of members is compared in the methods that have both. The methods disagree on it if two put it in opposite orders, each by more than any stated margin, and it's otherwise too close to tell if one is within that margin. Signs are counted likewise. A percentage is null where the mean size is within the margin. Agreement between methods doesn't show that they're right.", "quantities": [{"quantity": "the reaction's enthalpy at 298 K, in kJ/mol", "methods_and_checks": ["Single points, in Gaussian bases, on PBE0-D3(BJ) structures, with shared vibrational and spin–orbit terms. CCSD(T) is in a triple-zeta basis, with MP2's correction to quadruple zeta. A member may never have been made. The check that follows covers only the members that are marked as within it. On 36 measured main-group bond enthalpies (nearly all to H, halogens or alkyls, and none of them to Ga or In), ωB97M-V is off by a mean of 10 kJ/mol (3.1%), and passes the marks that were set beforehand."], "members": [{"member": "GaCl(OiPr)2 (X = Cl)", "ωB97M-V": 423.4, "PBE0-D3(BJ)": 414.7, "r²SCAN-D4": 412.8, "ωB97M(2)": 426.2, "CCSD(T)": 426.3}, {"member": "Ga(NMe2)(OiPr)2 (X = NMe2, dimethylamido)", "ωB97M-V": 304.2, "PBE0-D3(BJ)": 287.1, "r²SCAN-D4": 271.5, "ωB97M(2)": 314.4, "CCSD(T)": 320.4}], "agreement": {"margin": 4.0, "all methods": {"on_each_member's_sign": {"agree": 2, "disagree": 0}, "on_each_pair's_order": {"agree": 1, "disagree": 0}}, "PBE0-D3(BJ) against ωB97M-V": {"on_each_member's_sign": {"agree": 2, "disagree": 0}, "on_each_pair's_order": {"agree": 1, "disagree": 0}, "mean_difference": -12.9, "mean_absolute_difference_as_percent_of_the_mean_size": 3.5, "mean_absolute_difference_in_changes_between_members_as_percent_of_their_mean_size": 7.0}, "r²SCAN-D4 against ωB97M-V": {"on_each_member's_sign": {"agree": 2, "disagree": 0}, "on_each_pair's_order": {"agree": 1, "disagree": 0}, "mean_difference": -21.6, "mean_absolute_difference_as_percent_of_the_mean_size": 6.0, "mean_absolute_difference_in_changes_between_members_as_percent_of_their_mean_size": 18.5}, "ωB97M(2) against ωB97M-V": {"on_each_member's_sign": {"agree": 2, "disagree": 0}, "on_each_pair's_order": {"agree": 1, "disagree": 0}, "mean_difference": 6.5, "mean_absolute_difference_as_percent_of_the_mean_size": 1.8, "mean_absolute_difference_in_changes_between_members_as_percent_of_their_mean_size": 6.2}, "CCSD(T) against ωB97M-V": {"on_each_member's_sign": {"agree": 2, "disagree": 0}, "on_each_pair's_order": {"agree": 1, "disagree": 0}, "mean_difference": 9.55, "mean_absolute_difference_as_percent_of_the_mean_size": 2.6, "mean_absolute_difference_in_changes_between_members_as_percent_of_their_mean_size": 11.2}}}, {"quantity": "the length of the bond that breaks, in Å", "methods_and_checks": ["Relaxed in PBE0-D3(BJ), in the DFT code. On 33 measured gas-phase bond lengths, PBE0-D3(BJ) is off by a mean of 0.009 Å (0.5%), and passes the marks that were set beforehand."], "members": [{"member": "GaCl(OiPr)2 (X = Cl)", "PBE0-D3(BJ)": 2.12}, {"member": "Ga(NMe2)(OiPr)2 (X = NMe2, dimethylamido)", "PBE0-D3(BJ)": 1.799}]}]}